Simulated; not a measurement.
{"formula": "TiTc", "space_group": "Pm-3m", "property": "phonon-limited electrical resistivity", "method": {"name": "Harmonic phonons and their coupling to the electrons by linear response in r²SCAN, without spin–orbit coupling, and then the Boltzmann equation, whose result our own script scales to the converged plasma energy", "program": "dft", "known_error": "In our tests it gave 0.35 to 1.6 times the measured resistivities of 37 compounds, and typically 0.85 times."}, "notes": ["The mesh of phonons stands for a supercell 13 Å wide. The electrons' smearing of 0.4 eV, with which the phonons were calculated, can hide a weak charge-density wave. For the sums over the Fermi surface, the phonons and their coupling were interpolated onto a much denser mesh.", "The wire is a square one along an edge of the cubic cell, whose walls scatter every electron diffusely. Wires in other directions may differ: in our two tests on cubic metals, they gave up to 7% more in NiAl, and about twice as much in ReO₃.", "In our tests on 20 superconductors, λ in r²SCAN was typically 1.5 times the value inferred from experiment."], "caution": "Some of these results are doubtful; see the notes after them.", "values": {"resistivity_300K_microohm_cm": 8.1, "resistivity_rise_300K_percent_per_K": 0.38, "resistivity_77K_microohm_cm": 0.95, "resistivity_of_8nm_wire_along_best_of_three_axes_300K_microohm_cm": 15, "current_weighted_mean_free_path_300K_nm": 8.0, "drude_lifetime_300K_fs": 10, "electronic_thermal_conductivity_by_wiedemann_franz_300K_W_per_m_K": 90, "plasma_energy_eV": 7.7, "root_mean_square_fermi_speed_1e6_m_per_s": 0.66, "states_of_both_spins_at_fermi_level_per_eV_per_atom": 0.78, "electron_phonon_coupling_lambda": 0.45, "transport_electron_phonon_coupling": 0.44, "phonon_energy_below_which_half_of_the_transport_coupling_lies_meV": 22, "phonon_energy_below_which_half_of_the_resistivity_at_77K_lies_meV": 21}, "structure": {"cell": {"a": 3.09}, "sites": [["Ti", "1a", 0, 0, 0], ["Tc", "1b", 0.5, 0.5, 0.5]], "relaxed_in": "r²SCAN", "starting_structure": "a measured one from the Crystallography Open Database"}, "ground_state": {"method": "r²SCAN", "program": "dft", "energy_above_hull_meV_per_atom": 0, "magnetic_order": "none"}, "notes_on_the_results": {"notes": ["In μΩ cm, the resistivity is 1207 times the transport coupling, λ_tr, over the square of the plasma energy in eV, times 0.93 for how fully 300 K excites the phonons, and times 0.99 for the rest: the current favours the states that scatter least, and the bands change within kT of the Fermi level. The rise with temperature and the value at 77 K are by Ziman's formula, which at 77 K lay 10 to 80% above the full Boltzmann equation in our tests.", "The mean free path isn't scaled to the converged plasma energy, and its convergence with the mesh for the Fermi surface wasn't checked. With an eighth of the points on the mesh for the Fermi surface, the resistivity comes out within 1%, and the wire's differs by under 1%. The full mesh's density of states is within 3% of the converged one. The phonons' own mesh wasn't refined. At q = (0.5, 0, 0) and q = (0.5, 0.5, 0) in the reciprocal axes of the cell that is given, where a distortion would double the primitive cell, the phonons are merely interpolated, so an instability there could be missed."]}, "run_times": {"this_property": ["r²SCAN single point (2 atoms, 500 k-points): 4 s on 4 vCPUs (AMD EPYC).", "r²SCAN relaxation, 2 runs (2 atoms): 7 s (3,456 k-points, 4 steps) and 8 s (6,750 k-points, 2 steps) on 4 vCPUs (AMD EPYC).", "r²SCAN DFPT electron–phonon coupling with its ground state, Boltzmann resistivity and Eliashberg equations (2 atoms, 1,458 k-points, 54-point q-mesh, 21,296-point fine k- and q-mesh): 3.3 min on 16 vCPUs (AMD EPYC).", "Together these used 54 vCPU-minutes."]}}